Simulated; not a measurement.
{"title": "The resistivity that dilute O adds to PtAl2", "method": "Plane-wave PAW DFT in our DFT code, at 570 eV with a Fermi–Dirac smearing of 0.1 eV. In a small cell of 81 sites, r²SCAN relaxed each defect from one or more shaken starts with no symmetry, and the lowest end was searched for lower electronic and magnetic states in each functional but LAK, which is run without spin, and only where r²SCAN finds no moment. A moment that gains under 0.01 eV is dropped. That form, and up to two within 0.2 eV of it, were then relaxed with their symmetry held in a large cell of 192 sites at the crystal's own lattice, which chose between them. The resistivity is that of a lone defect in the infinite metal, to all orders in the large cell's self-consistent potential (on 3×3×3 k-points), and is averaged over its equivalent sites and orientations. One at.% is one defect for each 100 of the crystal's atoms. Between the sites, a separate search in that small cell began from the host's own relaxed interstitials, with the guest in the place of a neighbouring host atom. Up to five of its lowest new ends were further starts, and were ranked in the large cell too. One is taken if it's lower by about 0.02 eV or more. At the Al site and the Pt site, a separate search in that small cell began with the guest in holes beside the empty site, or in the place of an unlike neighbour that had moved onto it. A few of its lowest new ends were further starts, and were ranked in the large cell too. One is taken if it's lower by about 0.02 eV or more. At the Al site, a lower form of another sort, with the guest well off that site or a host atom off its own, is given separately, as a pair. Its gain is from the final runs, while the energies of the next lowest ends are the relaxations', so the two can differ. PBEsol, RPBE and LAK take the same structure, scaled to their own volume of the crystal. It's the cold, dilute limit, with no phonons, clusters or Kondo effect, and with no spin–orbit coupling unless that is named.", "our tests": "In our r²SCAN tests on about ten symmetric defects in six good metals, a denser mesh or a smearing of 0.04 eV changed the resistivity by at most 2%, and a cell of half the size by at most 4% (or 5% for one very weak scatterer). On 28 impurities' places, about twice as many fresh starts of the same kinds found nothing lower by more than about 0.01 eV, but other kinds of start often did. The functionals' spread is no bound on the error. Every guest between the sites also had a separate search, which began with it in a host atom's place. That found a lower form for about one in twelve, all in compounds, and their records give that form or tell of it. About half of all the guests between the sites also had a wider search in VASP, which led to a form lower than ours for about 4% of them, so some of the rest probably have one too. Where H, B, C, N, O, F, P, S, Cl or Ar stands for a host atom, it was also searched from farther off that site. That found a lower form or pair at about one site in five, as their records say. Other guests had that search only in a few roomy hosts. About 600 of the searched sites also had a wider search in VASP, which led to a still lower form or pair at about 4% of them, so some of the rest probably have one too.", "lab check": "This method passed its lab check on elemental metals. The main method differed from the measured residual resistivities of 67 solutes and vacancies, in 12 elemental metals, by 30% on average, where our limit for passing is 35%. The 6 vacancies were off by a factor of 1.6 on average (5 too high), and the 12 solutes in cobalt by a factor of 1.6 on average (11 too low). The worst was a magnetic solute, too low by a factor of 4.9 in r²SCAN, but within a quarter in three other functionals. The main method differed from 6 less certain values, among them Ru's only two, by a factor of 2.3 on average. We found no measurement for Rh, Ir or a compound.", "host": {"formula": "PtAl2", "structure": "fluorite", "space group": "Fm-3m (225)", "a, b and c in r²SCAN, Å": [5.906, 5.906, 5.906]}, "defects": [{"defect": "O as an extra atom that has pushed Pt off its site", "the added resistivity in the dilute limit, in µΩ·cm per at.%, as a mean over directions": {"r²SCAN": 17.3, "PBEsol": 17.1, "RPBE": 17.3, "LAK": 17.4}, "the methods' range, as % of their mean": 2, "that resistivity from the small cell, in r²SCAN": {"relaxed": 17.1, "relaxed, with spin–orbit coupling": 19.4}, "the relaxed defect, in r²SCAN": {"nearest atoms' distances from it, Å (and those of their sites in the perfect crystal)": ["1 Al at 1.86 (1.74)", "2 Al at 1.91 (2.17)"], "largest move of a host atom, Å": 2.79, "its distance from the nearest site, which is Pt's, Å": 1.12, "host atoms that moved over 1 Å": ["Pt by 2.79 Å, to 2.46 Å from the nearest site, which is Al's"], "swelling of the crystal at a fixed number of sites, Å³, from the stress": 5.3, "Bader charge, e": -1.81, "host atoms' median Bader charges, e": {"Al": 2.01, "Pt": -4.04}}, "search": {"starts": 9, "of which ended in this form": 1, "next lowest ends, in r²SCAN": [{"eV higher, in the large cell": 0.0, "nearest atoms": {"Al": 3}, "shortest distance, Å": 1.83}, {"eV higher, in the large cell": 0.45, "nearest atoms": {"Al": 2}, "shortest distance, Å": 1.73}, {"eV higher, in the small cell": 0.83, "nearest atoms": {"Al": 3}, "shortest distance, Å": 1.78}]}, "doubts": ["Some of these results are doubtful; see the notes after them."], "notes_on_the_results": {"doubts": ["A host atom has moved 2.79 Å from its site, so the method is less reliable for it.", "Another form lies within 0.04 eV, and may be the real one."]}}, {"defect": "O beside a vacancy on the Al site", "the added resistivity in the dilute limit, in µΩ·cm per at.%, as a mean over directions": {"r²SCAN": 13.9, "PBEsol": 13.6, "RPBE": 13.9, "LAK": 14.2}, "the methods' range, as % of their mean": 4, "that resistivity from the small cell, in r²SCAN": {"relaxed": 13.6, "with the host's atoms left on their sites": 11.5, "relaxed, with spin–orbit coupling": 15.7}, "the relaxed defect, in r²SCAN": {"nearest atoms' distances from it, Å (and those of their sites in the perfect crystal)": ["1 Al at 1.80 (1.91)", "1 Al at 1.82 (2.67)"], "largest move of a host atom, Å": 0.89, "distance from the site's middle, Å": 1.32, "swelling of the crystal at a fixed number of sites, Å³, from the stress": 1.8, "Bader charge, e": -1.51, "host atoms' median Bader charges, e": {"Al": 2.01, "Pt": -4.03}}, "search": {"starts": 9, "of which ended in this form": 3, "next lowest ends, in r²SCAN": [{"eV higher, in the large cell": 0.0, "nearest atoms": {"Al": 2, "Pt": 1}, "shortest distance, Å": 1.83}, {"eV higher, in the small cell": 0.28, "nearest atoms": {"Al": 1}, "shortest distance, Å": 1.75}]}, "doubts": ["Some of these results are doubtful; see the notes after them."], "notes_on_the_results": {"doubts": ["A host atom has moved 0.89 Å from its site, so the name says only how the defect began, and the method is less reliable for it.", "Spin–orbit coupling, which these values lack, raises the small cell's by 15%.", "In r²SCAN it's only metastable, since the same atoms are 1.06 eV lower as a pair: O at a vacancy of Pt, near Pt on the Al site.", "Another form lies within 0.04 eV, and may be the real one."]}}, {"defect": "O bound to a vacancy on the Pt site", "the added resistivity in the dilute limit, in µΩ·cm per at.%, as a mean over directions": {"r²SCAN": 13.8, "PBEsol": 13.6, "RPBE": 13.7, "LAK": 13.8}, "the methods' range, as % of their mean": 1, "that resistivity from the small cell, in r²SCAN": {"relaxed": 13.6, "with the host's atoms left on their sites": 12.5, "relaxed, with spin–orbit coupling": 15.5}, "the relaxed defect, in r²SCAN": {"nearest atoms' distances from it, Å (and those of their sites in the perfect crystal)": ["1 Al at 1.86 (1.72)", "2 Al at 1.91 (2.17)"], "largest move of a host atom, Å": 0.29, "distance from the site's middle, Å": 1.12, "swelling of the crystal at a fixed number of sites, Å³, from the stress": -0.8, "Bader charge, e": -1.82, "host atoms' median Bader charges, e": {"Al": 2.01, "Pt": -4.03}}, "search": {"starts": 7, "of which ended in this form": 6, "next lowest ends, in r²SCAN": [{"eV higher, in the large cell": 0.02, "nearest atoms": {"Al": 4}, "shortest distance, Å": 2.01}]}, "doubts": ["Some of these results are doubtful; see the notes after them."], "notes_on_the_results": {"doubts": ["Another form lies within 0.04 eV, and may be the real one."]}}], "lower pairs": [{"defect": "O at a vacancy of Pt, near Pt on the Al site", "the added resistivity in the dilute limit, in µΩ·cm per at.%, as a mean over directions": {"r²SCAN": 17.3, "PBEsol": 17.0, "RPBE": 17.1, "LAK": 17.4}, "the methods' range, as % of their mean": 2, "its energy less that of O beside a vacancy on the Al site, which has the same atoms, eV": {"r²SCAN": -1.06, "PBEsol": -1.14, "RPBE": -0.9}, "that resistivity from the small cell, in r²SCAN": {"relaxed": 16.8, "relaxed, with spin–orbit coupling": 19.2}, "the relaxed defect, in r²SCAN": {"nearest atoms' distances from it, Å (and those of their sites in the perfect crystal)": ["1 Al at 1.81 (1.55)", "2 Al at 1.89 (2.19)"], "largest move of a host atom, Å": 2.07, "distance from the site's middle, Å": 3.73, "its distance from the nearest site, which is Pt's, Å": 1.27, "host atoms that moved over 1 Å": ["Pt by 2.07 Å, to 0.49 Å from the nearest site, which is Al's"], "swelling of the crystal at a fixed number of sites, Å³, from the stress": -7.1, "Bader charge, e": -1.8, "host atoms' median Bader charges, e": {"Al": 2.01, "Pt": -4.03}}, "search": {"starts": 10, "of which ended in this form": 1, "next lowest ends, in r²SCAN": [{"eV higher, in the large cell": 0.09, "nearest atoms": {"Al": 3}, "shortest distance, Å": 1.83}, {"eV higher, in the large cell": 1.05, "nearest atoms": {"Al": 2}, "shortest distance, Å": 1.8}]}}], "where it sits": {"about": "Each place's energy over the lowest one's, in eV, with any host atom that it replaces returned to the crystal. Vibrations are left out, and this doesn't say how much dissolves. Those of the lower pairs that have a displaced host atom are left out of all this, and can be the lowest near a bound. The energies depend on the host's chemical potentials, and are given at the two outer bounds, where one of its own point defects costs nothing. A compound that forms a second phase first can stop an eV or more short of either. A functional is left out if those defects lack it, or if in it they would form by themselves. A place that is lowest at both bounds is lowest at any composition, and otherwise these don't settle it.", "at the bound that is rich in Pt": {"as an extra atom that has pushed Pt off its site": {"r²SCAN": 0.0, "PBEsol": 0.0, "RPBE": 0.0}, "beside a vacancy on the Al site": {"r²SCAN": 2.33, "PBEsol": 2.54, "RPBE": 1.88}, "bound to a vacancy on the Pt site": {"r²SCAN": 0.49, "PBEsol": 0.35, "RPBE": 0.43}}, "at the bound that is rich in Al": {"as an extra atom that has pushed Pt off its site": {"r²SCAN": 0.99, "PBEsol": 0.84, "RPBE": 0.97}, "beside a vacancy on the Al site": {"r²SCAN": 4.06, "PBEsol": 3.98, "RPBE": 3.55}, "bound to a vacancy on the Pt site": {"r²SCAN": 0.0, "PBEsol": 0.0, "RPBE": 0.0}}, "halfway between those": {"as an extra atom that has pushed Pt off its site": {"r²SCAN": 0.25, "PBEsol": 0.24, "RPBE": 0.27}, "beside a vacancy on the Al site": {"r²SCAN": 2.95, "PBEsol": 3.08, "RPBE": 2.49}, "bound to a vacancy on the Pt site": {"r²SCAN": 0.0, "PBEsol": 0.0, "RPBE": 0.0}}}, "series": ["The resistivity of O between the sites in conductors for wiring", "The resistivity of foreign atoms between the sites of PtAl2", "The resistivity of O in place of an atom in conductors for wiring", "The resistivity of foreign atoms on the Al site of PtAl2", "The resistivity of foreign atoms on the Pt site of PtAl2", "The resistivity of O paired with a vacancy or a displaced atom in conductors for wiring"], "structures, in r²SCAN": {"crystal": {"primitive vectors, Å": [[0.0, 2.9529, 2.9529], [2.9529, 0.0, 2.9529], [2.9529, 2.9529, 0.0]], "atoms, Å": ["Al 1.4765 1.4765 1.4765", "Al 4.4294 4.4294 4.4294", "Pt 0 0 0"], "supercell, in primitive vectors": [[4, 0, 0], [0, 4, 0], [0, 0, 4]]}, "O as an extra atom that has pushed Pt off its site": {"place in the crystal, Å": [2.665, 3.241, -1.043], "nearest atoms, from there": ["O 0 0 0", "Al -1.254 1.254 -0.554", "Al -1.019 -1.547 -0.47", "Al 1.547 1.019 -0.47", "Al 1.954 -1.954 -0.595", "Al -1.317 1.317 2.629", "Pt -2.7 -0.274 -1.944", "Pt 0.274 2.7 -1.944", "Al -1.276 -1.861 2.609", "Al 1.861 1.276 2.609", "Al 1.886 -1.886 2.604", "Pt 0.282 -3.21 -1.885", "Pt 3.21 -0.282 -1.885", "Al -1.194 1.194 -3.426", "Pt 0.291 -0.291 3.829", "Pt -2.626 2.626 1.033", "Al -1.195 -1.754 -3.393", "Al 1.754 1.195 -3.393", "Pt -2.55 -3.118 0.975", "Pt 3.118 2.55 0.975", "Al 1.744 -1.744 -3.423", "Al -4.159 1.186 -0.429", "Al -1.186 4.159 -0.429", "Al -4.135 -1.738 -0.448", "Al 1.738 4.135 -0.448", "Pt 3.23 -3.23 1.052"]}, "O beside a vacancy on the Al site": {"place in the crystal, Å": [1.476, 1.476, 1.476], "nearest atoms, from there": ["O -0.564 1.15 -0.308", "Al -2.171 0.302 -0.311", "Pt 1.485 -1.492 1.5", "Pt 1.533 1.439 -1.595", "Pt -1.487 -1.664 -1.631", "Al -0.066 2.859 -0.046", "Pt -1.636 1.611 1.783", "Al 0.009 -2.927 -0.01", "Al 2.93 -0.022 -0.007", "Al -0.007 -0.006 2.967", "Al -0.003 -0.061 -3", "Al 2.924 2.923 -0.02", "Al -2.938 -2.924 0.008", "Al 2.93 0.026 2.945", "Al -0.031 -2.936 2.945", "Al 2.937 -2.944 -0.023", "Al -2.939 -0.033 -3.009", "Al 2.973 -0.032 -2.989", "Al -0.009 2.972 -2.993", "Al -3.002 -0.004 3.028", "Al 0.014 3.002 3.033", "Al 0.084 -3.017 -3.022", "Al -3.006 3.049 0.068", "Pt -4.299 1.424 -1.397", "Pt 1.429 4.361 1.443", "Pt -4.395 -1.438 1.462", "Pt 4.417 1.474 1.462"]}, "O bound to a vacancy on the Pt site": {"place in the crystal, Å": [0.0, 0.0, 0.0], "nearest atoms, from there": ["O 0.298 1.043 0.298", "Al -1.256 1.497 1.307", "Al 1.307 1.497 -1.256", "Al -1.511 -1.584 1.491", "Al 1.491 -1.584 -1.511", "Al -1.541 -1.558 -1.541", "Al 1.55 1.598 1.55", "Al 1.574 -1.601 1.574", "Al -1.658 1.617 -1.658", "Pt -2.82 0.047 2.827", "Pt 2.827 0.047 -2.82", "Pt 2.916 0.005 2.916", "Pt 0.005 2.921 -2.919", "Pt -2.919 2.921 0.005", "Pt 0 -2.949 2.934", "Pt 2.934 -2.949 0", "Pt -2.943 -0.019 -2.943", "Pt -2.946 -2.96 -0.009", "Pt -0.009 -2.96 -2.946", "Pt 2.989 2.986 0.013", "Pt 0.013 2.986 2.989", "Al -1.452 1.487 4.416", "Al 4.416 1.487 -1.452"]}, "O at a vacancy of Pt, near Pt on the Al site": {"place of the site that lost its atom, Å": [1.476, 1.476, 1.476], "nearest atoms, from there": ["Pt -0.269 -0.308 -0.269", "Pt 1.514 1.524 -1.444", "Pt -1.444 1.524 1.514", "Pt 1.549 -1.431 1.549", "Al -2.757 0.02 -0.054", "Al -0.054 0.02 -2.757", "Al 0.081 -2.811 0.081", "Al 0.005 0.007 2.946", "Al 2.946 0.007 0.005", "Al 0.002 2.957 0.002", "O -1.885 -2.613 -1.885", "Al -2.794 -2.965 -0.268", "Al -0.268 -2.965 -2.794", "Al -2.934 -0.016 2.927", "Al 2.927 -0.016 -2.934", "Al 0.002 2.969 -2.938", "Al -2.938 2.969 0.002", "Al 0.008 -2.937 2.975", "Al 2.975 -2.937 0.008", "Al 2.976 2.973 0.023", "Al 0.023 2.973 2.976", "Al 2.996 0.029 2.996", "Al -3.051 0.102 -3.051", "Pt -4.284 -1.499 1.311", "Pt 1.311 -1.499 -4.284", "Pt -1.458 -4.347 1.401", "Pt 1.401 -4.347 -1.458", "Al -3.109 -3.157 -3.109", "Pt -4.503 -4.497 -1.496", "Pt -1.496 -4.497 -4.503"]}}, "run_times": ["r²SCAN relaxation of the perfect crystal in our DFT code (3 atoms): 7 s on 8 vCPUs (Intel Xeon).", "r²SCAN relaxations from several starts, without symmetry, in our DFT code, 9 runs (81 to 82 atoms): 430 to 2,674 s each on 16 vCPUs (AMD EPYC, AMD EPYC 9755, Intel Xeon, Intel Xeon 6975P-C).", "r²SCAN relaxation in our DFT code, 11 runs (192 to 193 atoms): 142 to 1,311 s each on 16 vCPUs (AMD EPYC, Intel Xeon 6975P-C, Intel Xeon Platinum 8488C).", "r²SCAN search for lower electronic states in our DFT code, 4 runs (81 to 82 atoms): 298 to 533 s each on 16 vCPUs (AMD EPYC, Intel Xeon).", "PBEsol stresses of the perfect crystal, for its volume, in our DFT code (3 atoms): 12 s on 8 vCPUs (Intel Xeon).", "PBEsol search for lower electronic states in our DFT code, 4 runs (81 to 82 atoms): 340 to 494 s each on 16 vCPUs (Intel Xeon, Intel Xeon Platinum 8488C).", "RPBE stresses of the perfect crystal, for its volume, in our DFT code (3 atoms): 12 s on 8 vCPUs (Intel Xeon).", "RPBE search for lower electronic states in our DFT code, 4 runs (81 to 82 atoms): 162 to 301 s each on 16 vCPUs (AMD EPYC, AMD EPYC 9R45, Intel Xeon).", "r²SCAN residual resistivity in our DFT code, 10 runs (81 to 193 atoms): 128 to 1,086 s each on 16 vCPUs (AMD EPYC, AMD EPYC 9755, AMD EPYC 9R45, Intel Xeon).", "PBEsol residual resistivity in our DFT code, 3 runs (192 to 193 atoms): 255 to 854 s each on 16 vCPUs (AMD EPYC, Intel Xeon).", "RPBE residual resistivity in our DFT code, 3 runs (192 to 193 atoms): 274 to 901 s each on 16 vCPUs (AMD EPYC, Intel Xeon).", "LAK stresses of the perfect crystal, for its volume, in our DFT code (3 atoms): 10 s on 8 vCPUs (AMD EPYC).", "LAK residual resistivity in our DFT code, in which at least one calculation stopped for want of memory, 2 runs: 202 to 309 s each on 16 vCPUs (AMD EPYC).", "LAK residual resistivity in our DFT code, 2 runs (192 to 193 atoms): 29 to 31 s each on one H100.", "r²SCAN+SOC residual resistivity in our DFT code, 3 runs (81 to 82 atoms): 576 to 2,034 s each on 16 vCPUs (AMD EPYC, Intel Xeon).", "r²SCAN single point on the perfect supercell in our DFT code, 2 runs (81 to 192 atoms): 12 to 35 s each on 16 vCPUs (AMD EPYC, AMD EPYC 9755).", "PBEsol single point on the perfect supercell in our DFT code (192 atoms): 24 s on 16 vCPUs (Intel Xeon).", "RPBE single point on the perfect supercell in our DFT code (192 atoms): 46 s on 16 vCPUs (AMD EPYC 9755).", "r²SCAN stresses of the perfect crystal, for its volume, in our DFT code (3 atoms): 10 s on 8 vCPUs (AMD EPYC).", "PBEsol residual resistivity in our DFT code, in which at least one calculation stopped for want of memory: 346 s on 16 vCPUs (AMD EPYC).", "PBEsol residual resistivity in our DFT code (192 atoms): 23 s on one H100.", "RPBE residual resistivity in our DFT code, in which at least one calculation stopped for want of memory: 655 s on 16 vCPUs (AMD EPYC 9755).", "RPBE residual resistivity in our DFT code (192 atoms): 35 s on one H100.", "LAK residual resistivity in our DFT code, 2 runs (192 atoms): 814 to 1,005 s each on 16 vCPUs (AMD EPYC 9755, Intel Xeon).", "r²SCAN+SOC residual resistivity in our DFT code, in which at least one calculation stopped for want of memory: 78 s on 16 vCPUs (AMD EPYC).", "r²SCAN+SOC residual resistivity in our DFT code (81 atoms): 41 s on one H100."]}